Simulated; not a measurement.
{"formula": "MgAs4", "space_group": "P4_12_12", "property": "point defect", "of": {"defect": "C on As's site", "site": ["As", "8b", 0.0692, 0.676, 0.7975]}, "method": {"name": "HSE06 supercell at one k-point, with the atoms held where r²SCAN left them after a search in PBEsol, and corrected for its size", "program": "VASP 6.6.1, with our DFT code for the band gap and the permittivities, and pydefect 0.10.1 for the correction"}, "notes": ["Only the nearest neighbours are listed, so longer bonds may be left out.", "The remaining notes are on the crystal's structure and ground state.", "The gap in r²SCAN is typically 20 to 30% too narrow, by our tests."], "caution": "Some of these results are doubtful; see the notes after them.", "structure": {"cell": {"a": 5.435, "c": 15.895}, "sites": [["Mg", "4a", 0.1974, 0.1974, 0], ["As", "8b", 0.0205, 0.9007, 0.1251], ["As", "8b", 0.0692, 0.676, 0.7975]], "relaxed_in": "r²SCAN", "starting_structure": "a measured one from the Crystallography Open Database"}, "values": {"host_band_gap_eV": 1.47, "stable_charges": [1, 0, -1], "transition_levels": [{"charges": "+1/0", "above_valence_band_eV": 0.37, "below_conduction_band_eV": 1.1}, {"charges": "0/-1", "above_valence_band_eV": 0.48, "below_conduction_band_eV": 0.99}]}, "ground_state": {"method": "r²SCAN", "program": "our DFT code", "energy_above_hull_meV_per_atom": 0, "magnetic_order": "none"}, "notes_on_the_results": {"notes": ["Charges from +1 to −1 were calculated, in a supercell of 80 atoms whose images lie 10.9 Å apart. There, at one mean-value k-point, away from Γ, VASP relaxed ten defect structures with PBEsol, and then, with r²SCAN, the best at each charge that the defect held. A relaxation stops, often at its first step in the second functional, once it is predicted to gain under 4 meV more in the first or 8 meV in the second, and that gain is counted. One that runs out of steps may have up to 50 meV left. The size correction (after Kumagai and Oba) uses a static permittivity of 12.5 to 15.4 by axis. Of two sites it is on the one that is lowest at a charge of −1, by 0.05 eV in PBEsol. Its other charges were started only there, and on another site its levels may differ.", "VASP then ran HSE06 on three of the defect's structures and on the perfect cell, with the atoms held. Those are the states that were stable in r²SCAN or might become so, and the hybrid hasn't tested any other charge. The valence-band top is the perfect cell's highest level, moved by r²SCAN's step from its k-point to the true top, and the gap of 1.5 eV is HSE06's by our DFT code.", "As the Fermi level rises through the gap, the defect's charge goes from +1 to 0, then −1. (+1/0) lies 0.37 eV above the valence-band top and 1.10 eV below the conduction-band bottom. (0/−1) lies 0.48 eV above the valence-band top and 0.99 eV below the conduction-band bottom.", "Counting from the valence-band top, the study from r²SCAN's energies, in the same gap, has (+1/0) at 0.36 eV; (0/−1) at 0.46 eV.", "At a charge of −1, it has 3 As at 2.00 to 2.03 Å and 1 Mg at 2.30 Å, where As had 3 As at 2.42 to 2.47 Å, and lies 0.3 Å off the site, and one Mg atom has moved 0.9 Å towards the defect's site. At a charge of 0, with one unpaired electron and 57% of the atoms' spin on one C, it has 3 As at 1.92 to 1.95 Å, where As had 3 As at 2.42 to 2.47 Å, and lies 0.8 Å off the site. At a charge of +1, it has 3 As at 1.87 to 1.97 Å, where As had 3 As at 2.42 to 2.47 Å, and lies 0.8 Å off the site.", "The charge 0 is stable by only 0.05 eV, which is within this method's error, so it may not be stable at all."], "on_the_method": {"known_error": "Only two deep acceptors' levels were checked, which were 0.06 and 0.13 eV deeper than measured."}}, "run_times": {"this_property": ["Our DFT code, r²SCAN single point (20 atoms, 18 k-points): 17 s on 4 vCPUs (Intel Xeon).", "Our DFT code, HSE06 single point with band energies (20 atoms, 36 k-points, bands at 3 k-points): 4.5 min on 16 vCPUs (Intel Xeon).", "Our DFT code, r²SCAN single point with band energies (20 atoms, 36 k-points, bands at 4 k-points): 36 s on 4 vCPUs (Intel Xeon).", "Our DFT code, r²SCAN DFPT Γ-point phonons, permittivity and Born charges with their ground state (20 atoms, 50 k-points, further k-points of its own for the field's response): 3.2 min on 16 vCPUs (AMD EPYC).", "pydefect, finite-size charge corrections, 11 runs: 2 s each on 4 vCPUs (AMD EPYC), summing to 22 s.", "Its runs, timed or not, include those on the perfect crystal, and the semilocal search for the defect's structures."]}}